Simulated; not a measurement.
{"formula": "Ba4Fe2PtO10", "space_group": "Cmce", "property": "electric field gradients and quadrupole couplings", "method": {"name": "r²SCAN+U (U = 2.5 eV on Fe)", "program": "dft", "known_error": "In our tests on 74 crystals, none a known magnet or with a U, 83 quadrupole couplings lay typically 10% from the measured ones, but small ones can be far off, and in four salts with nearly degenerate d orbitals Fe's Mössbauer splittings were mostly 1.6 to 3 times too large."}, "notes": ["The gradients are for atoms at rest. Vzz is the tensor's principal value of largest size. A coupling is the size of eQVzz/h, for the isotope's tabulated quadrupole moment Q (Stone, IAEA, INDC(NDS)-0833, 2021). A site's number counts its element's sites in the structure's order.", "Spin–orbit coupling is left out, which can move the gradients at and beside Pt. In our tests it moved some heavy elements' by next to nothing, and Bi's in Bi₂Se₃ by over half.", "The gradients are those of the magnetic state, whose order, uneven filling of the orbitals or slight distortion can give a site a gradient or an asymmetry that the structure's symmetry forbids. Where it makes a site's atoms differ, the largest is given. An NQR line leaves out the hyperfine field of that order, which would split it.", "The remaining notes are on the crystal's structure and ground state.", "In our tests on oxides, the gap in r²SCAN with a U missed measured ones by 0.5 eV on average, and was about as often too wide as too narrow.", "r²SCAN+U can choose the wrong magnetic order, or give one to a crystal that really has none."], "caution": "Some of these results are doubtful; see the notes after them.", "values": {"sites": {"Ba1": {"Vzz_1e21_V_per_m2": 5.94, "asymmetry": 0.98, "isotope": "137Ba", "quadrupole_coupling_size_MHz": 33.9, "highest_NQR_line_MHz": 19.5}, "Ba2": {"Vzz_1e21_V_per_m2": 6.17, "asymmetry": 0.38, "isotope": "137Ba", "quadrupole_coupling_size_MHz": 35.2, "highest_NQR_line_MHz": 18.0}, "Fe": {"Vzz_1e21_V_per_m2": -2.51, "asymmetry": 0.21}, "Pt": {"Vzz_1e21_V_per_m2": null}, "O1": {"Vzz_1e21_V_per_m2": 13.8, "asymmetry": 0.24, "Vzz_axis": "towards a neighbouring Fe", "isotope": "17O", "quadrupole_coupling_size_MHz": 8.55, "highest_NQR_line_MHz": 2.54}, "O2": {"Vzz_1e21_V_per_m2": 9.46, "asymmetry": 0.96, "Vzz_axis": "towards a neighbouring Pt", "isotope": "17O", "quadrupole_coupling_size_MHz": 5.85, "highest_NQR_line_MHz": 1.56}, "O3": {"Vzz_1e21_V_per_m2": 7.61, "asymmetry": 0.03, "Vzz_axis": "along b (towards a neighbouring Fe)", "isotope": "17O", "quadrupole_coupling_size_MHz": 4.71, "highest_NQR_line_MHz": 1.41}, "O4": {"Vzz_1e21_V_per_m2": 9.84, "asymmetry": 0.83, "Vzz_axis": "towards a neighbouring Pt", "isotope": "17O", "quadrupole_coupling_size_MHz": 6.09, "highest_NQR_line_MHz": 1.66}}}, "structure": {"cell": {"a": 5.764, "b": 13.171, "c": 13.132}, "sites": [["Ba", "8f", 0, 0.0313, 0.3601], ["Ba", "8f", 0, 0.2389, 0.1116], ["Fe", "8f", 0, 0.1331, 0.8443], ["Pt", "4a", 0, 0, 0], ["O", "8e", 0.25, 0.3759, 0.25], ["O", "8f", 0, 0.0267, 0.151], ["O", "8f", 0, 0.2296, 0.3443], ["O", "16g", 0.2266, 0.1103, 0.9632]], "relaxed_in": "r²SCAN+U (U = 2.5 eV on Fe)", "starting_structure": "a guess, made by putting other elements into another crystal's structure, and relaxing or resizing it with learned potentials"}, "ground_state": {"method": "r²SCAN+U", "program": "dft", "energy_above_hull_meV_per_atom": 0, "magnetic_order": "ferromagnetic", "kind_of_order_is_decided_in_this_method": false}, "notes_on_the_results": {"notes": ["In 10²¹ V/m², Vzz comes out as −3.31 (asymmetry 0.51) at Pt. That isn't given as a value, since it's what is left of large parts that cancel, on which our codes have disagreed.", "By Löwdin's projections, O1's p orbital along the axis of Vzz holds 1.46 electrons, and the two across it 1.76 each on average; O2's p orbital along the axis of Vzz holds 1.50 electrons, and the two across it 1.73 each on average; O4's p orbital along the axis of Vzz holds 1.50 electrons, and the two across it 1.73 each on average. These counts move charge from anions to cations, so they compare only between sites with like neighbours, and to about 0.03 electron. In our tests such counts followed large changes of a gradient, but not always those of about 10%.", "Where the asymmetry is near 1, Vzz's sign and axis say little.", "The remaining notes are on the crystal's structure and ground state.", "The magnetic order is undecided, since the lowest states are too close to rank with confidence.", "The gap depends on the order: in r²SCAN+U and on the same k-points, another state, with opposed spins and no net moment, has a gap that is 0.07 eV wider.", "The electrons with a U may settle in several states, and this is the lowest that a search found in this cell."]}, "run_times": {"this_property": ["r²SCAN+U single point with electric field gradients (34 atoms, 80 k-points, spin-polarised): 57 s on 16 vCPUs (AMD EPYC).", "r²SCAN+U single point (34 atoms, 80 k-points, spin-polarised): 83 s on 16 vCPUs (AMD EPYC).", "Together these used 37 vCPU-minutes."]}}